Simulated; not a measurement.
{"formula": "MgInGaTe4", "space_group": "I-4", "property": "infrared spectrum", "method": {"name": "r²SCAN+rVV10, from the harmonic vibrations at Γ and the Born charges, with the response to a field in r²SCAN", "program": "dft", "known_error": "In our tests of r²SCAN on 200 measured infrared and Raman lines of 41 crystals, half of the frequencies were within 1.6% and nine in ten within 7%, soft ones worst, but no intensity was compared with a measurement."}, "notes": ["By symmetry, the optical modes are 3A, seen in Raman spectra alone; and 5B + 5E, seen in both Raman and infrared spectra.", "Only a few kinds of bond are examined in naming a mode's motion, so it may also stretch others.", "The lines are at their harmonic, transverse frequencies. Stability away from Γ wasn't calculated. Intensities are areas, averaged over directions and for a mole of the formula as it's written. A relative one has the largest as 100, and is null where symmetry forbids the line. Brackets give the direction of the field that is absorbed. Only the main shares of the kinetic energy are given.", "The values leave out spin–orbit coupling.", "The remaining notes are on the crystal's structure and ground state.", "The gap in r²SCAN+rVV10 is typically 20 to 30% too narrow, by our tests.", "With spin–orbit coupling a gap in r²SCAN+rVV10 is usually too narrow, so it needn't be nearer the real one than the gap without."], "structure": {"cell": {"a": 6.189, "c": 12.177}, "sites": [["Mg", "2a", 0, 0, 0], ["In", "2c", 0, 0.5, 0.25], ["Ga", "2b", 0, 0, 0.5], ["Te", "8g", 0.2128, 0.2621, 0.6313]], "relaxed_in": "r²SCAN+rVV10", "starting_structure": "a calculated one, made by putting other elements into a structure from the Materials Project or the Crystallography Open Database and relaxing it with the learned potential PET-OMat"}, "values": {"infrared_active_lines": 10, "strongest_line_cm-1": 239, "its_intensity_km_per_mol": 425, "total_intensity_km_per_mol": 1288, "highest_polar_longitudinal_frequency_cm-1": 267, "lines": [{"frequency_cm-1": 54, "symmetry": "E (⊥ c)", "relative_intensity": 0, "raman_active": true, "kinetic_energy": "Te 72%, In 16%"}, {"frequency_cm-1": 72, "symmetry": "E (⊥ c)", "relative_intensity": 1, "raman_active": true, "kinetic_energy": "Te 73%"}, {"frequency_cm-1": 75, "symmetry": "B (∥ c)", "relative_intensity": 4, "raman_active": true, "kinetic_energy": "Te 69%"}, {"frequency_cm-1": 82, "symmetry": "B (∥ c)", "relative_intensity": 3, "raman_active": true, "kinetic_energy": "Te 61%, In 25%"}, {"frequency_cm-1": 98, "symmetry": "A", "relative_intensity": null, "raman_active": true, "kinetic_energy": "Te 100%"}, {"frequency_cm-1": 125, "symmetry": "A", "relative_intensity": null, "raman_active": true, "kinetic_energy": "Te 100%"}, {"frequency_cm-1": 137, "symmetry": "A", "relative_intensity": null, "raman_active": true, "kinetic_energy": "Te 100%"}, {"frequency_cm-1": 155, "symmetry": "B (∥ c)", "relative_intensity": 26, "raman_active": true, "kinetic_energy": "Te 56%, In 44%", "motion": "stretches In–Te"}, {"frequency_cm-1": 170, "symmetry": "E (⊥ c)", "relative_intensity": 48, "raman_active": true, "kinetic_energy": "In 55%, Te 44%", "motion": "stretches In–Te"}, {"frequency_cm-1": 195, "symmetry": "E (⊥ c)", "relative_intensity": 59, "raman_active": true, "kinetic_energy": "Ga 68%, Te 30%", "motion": "stretches Ga–Te"}, {"frequency_cm-1": 207, "symmetry": "B (∥ c)", "relative_intensity": 13, "raman_active": true, "kinetic_energy": "Ga 63%, Te 32%", "motion": "stretches Ga–Te"}, {"frequency_cm-1": 239, "symmetry": "E (⊥ c)", "relative_intensity": 100, "raman_active": true, "kinetic_energy": "Mg 89%"}, {"frequency_cm-1": 254, "symmetry": "B (∥ c)", "relative_intensity": 48, "raman_active": true, "kinetic_energy": "Mg 81%"}]}, "ground_state": {"method": "r²SCAN+rVV10", "program": "dft", "energy_above_hull_meV_per_atom": 0, "magnetic_order": "none"}, "notes_on_the_results": {"notes": ["The Born charges, as means over directions and each element's atoms, are 2.00 for Mg, 2.69 for In, 2.50 for Ga and −1.80 for Te. A line's dipole needn't follow from the mean Born charges, since their principal values run from −2.32 to −1.05 for Te."]}, "run_times": {"this_property": ["r²SCAN+rVV10 finite-difference Γ-point phonons with their ground state (7 atoms, 75 k-points): 39 s on 16 vCPUs (AMD EPYC).", "r²SCAN DFPT permittivity and Born charges with their ground state (7 atoms, 75 k-points, 7×7×7 k-mesh for the density and further k-points of its own for the field's response): 74 s on 16 vCPUs (AMD EPYC).", "Together these used 30 vCPU-minutes."]}}